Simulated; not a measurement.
{"formula": "LaCrGe3", "space_group": "P6_3/mmc", "property": "phonon-limited electrical resistivity", "method": {"name": "An attempt at harmonic phonons and their coupling to each spin's electrons by linear response in PBEsol, without spin–orbit coupling, and then at the Boltzmann equation with the spins held as they came out, whose result our own script scales to the converged plasma energies", "program": "dft", "known_error": "It leaves out magnons and disorder of the spins, and in our tests it gave 0.24 to 0.79 times the measured resistivities of seven magnets that are ordered at 300 K, and Fe's current a polarisation of 21%, against 77% measured in a film (arXiv:2412.20531). Those runs had passed the checks that this one failed."}, "notes": ["Magnons and disorder of the spins are left out. They add to the resistivity and mix the two spins' currents, the more so the nearer the ordering temperature is, which isn't calculated here.", "These numbers are for spins that are held in order, which can itself make directions differ. If the real crystal orders only below 300 K, or not at all, then at 300 K its current isn't polarised, and any disordered moments may scatter more than the phonons do.", "It's in PBEsol since we don't run r²SCAN's linear response on magnets.", "The remaining notes are on the crystal's structure and ground state.", "r²SCAN puts the magnetic metals Cr, Fe and Co too low in energy beside many of their compounds, so one that has been made can seem unstable, most of all where that element is among its competing phases.", "r²SCAN can give a metal moments that are too large, or that the real one lacks, and can choose the wrong order."], "caution": "Some of these results are doubtful; see the notes after them.", "values": {"resistivity_300K_microohm_cm": null}, "structure": {"cell": {"a": 6.2, "c": 5.946}, "sites": [["La", "2c", "1/3", "2/3", 0.25], ["Cr", "2a", 0, 0, 0], ["Ge", "6h", 0.8045, 0.609, 0.25]], "relaxed_in": "r²SCAN", "starting_structure": "a measured one from the Crystallography Open Database"}, "measured": ["The measured Curie temperature is about 86 K, by magnetisation measurements, on a single crystal (Xu et al., arXiv:2303.02062, 2023).", "The measured resistivity is 141 μΩ cm, along c, at 300 K, by a four-probe measurement, on single crystals (Krenkel et al., arXiv:2405.04429, 2024).", "A measured resistivity includes scattering by defects, and in a magnet by spins."], "ground_state": {"method": "r²SCAN", "program": "dft", "energy_above_hull_meV_per_atom": 4, "magnetic_order": "antiferromagnetic"}, "notes_on_the_results": {"notes": ["No value is given. PBEsol loses or turns 54% of its moments, so the response would be of another state than the ground state's. Either state may be the real one.", "The run's numbers follow all the same. They may be far off.", "The DFT code relaxed the crystal again in PBEsol, starting from the ground state's magnetic order, where its volume is 7.4% smaller and its cell's proportions change by 5%. The moments within its atoms' spheres are 54% below the ground state's. Linear response gave its harmonic phonons and their coupling to each spin's electrons, on a mesh that stands for a supercell 11 Å wide.", "With the spins held as they came out, the Boltzmann equation gives a perfect crystal 109 μΩ cm from phonons at 300 K, as the inverse of its mean conductivity. It is 137 in the plane of a and b, and 77.5 along c. The mean free path, weighted by the current, is 5.21 nm.", "Carriers, in PBEsol: those of each spin have a plasma energy of 1.26 eV and 0.24 states per eV per atom, with λ = 0.41 and λ_tr = 0.38. λ_tr counts each collision by how much it turns the current.", "The two spins conduct alike along every direction, so the current isn't polarised.", "By Drude's formula, the resistivity is scaled from the plasma energies on the Fermi surface's mesh to the converged ones. On half as many points along each axis of that mesh, it differs by up to 27%. For any spin that carries much of the current, the full mesh's density of states is within 3% of the converged one. The phonons' own mesh wasn't refined. At q = (0, 0, 0.25) and q = (0.5, 0, 0.25) in the reciprocal axes of the cell that is given, where a distortion would double the magnetic cell, the phonons are merely interpolated, so an instability there could be missed.", "The remaining notes are on the crystal's structure and ground state.", "In its magnetic order, a distortion shifts atoms by up to 0.01 Å, which is averaged out in the structure that is given."]}, "run_times": {"this_property": ["PBEsol single point (20 atoms, 32 k-points, spin-polarised): 19 s on 4 vCPUs (AMD EPYC).", "PBEsol single point (20 atoms, 320 k-points, spin-polarised): 22 s on 16 vCPUs (AMD EPYC).", "PBEsol relaxation (20 atoms, 144 k-points, spin-polarised, 7 steps): 55 s on 16 vCPUs (AMD EPYC).", "PBEsol DFPT electron–phonon coupling with its ground state and Boltzmann resistivity (20 atoms, 108 k-points, 4-point q-mesh, 2,048-point fine k- and q-mesh, spin-polarised): 3.8 h on 60 vCPUs (Intel Xeon).", "Together these used 228 vCPU-hours."]}}